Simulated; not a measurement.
{"formula": "LaMn3Cr4O12", "space_group": "Im-3", "property": "surface energy and band edges", "of": {"face": "(1 1 0)", "terminations": ["2 O, with O at 0.23 Å beneath it as cut", "2 O, with Mn2Cr2O2 at 1.00 Å beneath it as cut"]}, "method": {"name": "r²SCAN+U (U = 1.7 eV on Mn and 1 eV on Cr) on a slab", "program": "dft", "known_error": "Magnets with a gap are untested, and on ten faces of other crystals ionisation energies were on average 0.8 eV too low in r²SCAN and 0.4 eV off in HSE06, and up to 1.7 and 1.1 too low. No slab in those tests had a U."}, "notes": ["The slab was started in the crystal's magnetic order, and no other was tried at the face.", "The band edges are the crystal's own, and leave out the face's states in the gap, which either side may hold.", "The moments are sizes, for each element's outermost atoms, however deep those lie. Each is within a sphere whose radius is about 0.4 of its atom's shortest bond, so a change in that bond at the face changes the value by that alone.", "The cut breaks 10.3 Cr–O (1.98 Å), 7.7 La–O (2.64 Å) and 2.6 Mn–O (1.93 Å) bonds per nm², besides 7.7 Mn–O (2.78 Å) contacts, for the two new faces together.", "The slab's two sides differ, so its energy and stress are their means, and any pair of numbers is in the order of the terminations.", "In the slab's middle, the orbitals that have a U started from the crystal's own filling. Near its faces they went on from a thinner slab's, which had started from that too. The free atoms were slightly shaken. The outer ions' other fillings weren't searched, and one may lie lower.", "The slab is bare and stoichiometric. A learned potential (PET-OMat) chose its cut and starting positions, from which r²SCAN+U relaxed it, with its middle held. A reconstruction may have been missed.", "The remaining notes are on the crystal's structure and ground state.", "In our tests on oxides, the gap in r²SCAN with a U missed measured ones by 0.5 eV on average, and was about as often too wide as too narrow.", "r²SCAN+U can choose the wrong magnetic order, or give one to a crystal that really has none."], "structure": {"cell": {"a": 7.409}, "sites": [["La", "2a", 0, 0, 0], ["Mn", "6b", 0, 0.5, 0.5], ["Cr", "8c", 0.25, 0.25, 0.25], ["O", "24g", 0, 0.1772, 0.3098]], "relaxed_in": "r²SCAN+U (U = 1.7 eV on Mn and 1 eV on Cr)", "starting_structure": "a calculated one from the Materials Project", "slab": {"atoms": 120, "thickness_A": 15.7, "surface_cell": {"a": 7.41, "b": 10.48, "gamma": 90.0}}}, "values": {"mean_surface_energy_J_per_m2": 1.72, "ionisation_energy_eV": [5.84, 6.23], "electron_affinity_eV": [3.97, 4.35], "filled_surface_states_above_valence_top_eV": 0.49, "empty_surface_states_below_conduction_bottom_eV": 0.75, "mean_tensile_surface_stress_averaged_over_directions_N_per_m": 1.6, "outer_atoms_move_out_from_slab_middle_A": [{"O": -0.08}, {"O": -0.16}], "moment_within_spheres_of_topmost_atoms_μB": [{"Cr": 2.25, "Mn": 3.35}, {"Cr": 2.27, "Mn": 3.34}], "their_moment_within_spheres_in_the_crystal_μB": [{"Cr": 2.36, "Mn": 3.39}, {"Cr": 2.36, "Mn": 3.39}]}, "ground_state": {"method": "r²SCAN+U", "program": "dft", "energy_above_hull_meV_per_atom": 0, "magnetic_order": "antiferromagnetic"}, "notes_on_the_results": {"notes": ["Relaxing forms new Mn–O bonds of 2.09 Å in place of severed ones.", "A calculation of the band edges in HSE06 failed."]}, "run_times": {"this_property": ["The learned potential PET-OMat, first guess at the structure, which DFT may not use (40 atoms): 10 s on 4 vCPUs (AMD EPYC).", "The learned potential PET-OMat, screening and relaxations of candidate slabs, 6 runs: from 12 s (at most 96 atoms) to 4.8 min (at most 200 atoms, 4 faces) on 16 vCPUs, summing to 16 min.", "r²SCAN+U single point, 14 runs (spin-polarised): from 26 s (40 atoms, 84 k-points) to 25 min (240 atoms, 4 k-points, cell with vacuum) on 16 vCPUs, summing to 90 min.", "r²SCAN+U single point, 4 runs (40 atoms, spin-polarised): from 47 s (36 k-points) to 75 s (33 k-points) on 4 vCPUs, summing to 3.7 min.", "r²SCAN+U single point, 6 runs (spin-polarised, cell with vacuum): from 21 min (320 atoms, 3 k-points) to 2.2 h (240 atoms, 30 k-points) on 32 vCPUs (Intel Xeon), summing to 7.8 h.", "r²SCAN+U relaxation in a fixed cell, 8 runs (spin-polarised): from 87 s (40 atoms, 30 k-points, 5 steps) to 14 min (120 atoms, 9 k-points, cell with vacuum, 6 steps) on 16 vCPUs, summing to 45 min.", "r²SCAN+U single point with band energies, 2 runs (120 atoms, spin-polarised, cell with vacuum): 12 min (16 k-points, bands at 20 k-points) and 24 min (12 k-points, bands at 17 k-points) on 16 vCPUs.", "r²SCAN+U single point with band energies (40 atoms, 3×3×3 k-mesh, bands at 1 k-point, spin-polarised): 24 s on 4 vCPUs (AMD EPYC).", "HSE06 single point with band energies (40 atoms, 3×3×3 k-mesh, bands at 1 k-point, spin-polarised): 67 s on 32 vCPUs (Intel Xeon).", "HSE06 single point, unfinished (80 atoms, 6 k-points, spin-polarised, cell with vacuum): 20 h on 32 vCPUs (Intel Xeon).", "HSE06 single point (80 atoms, 9 k-points, spin-polarised, cell with vacuum): 3.5 h on 32 vCPUs (Intel Xeon).", "Together these used 1053 vCPU-hours.", "These runs were for 6 cuts of its faces together."]}}